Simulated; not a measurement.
{"material": "amorphous Y₀.₆Er₀.₄O₁.₅ on 4H-SiC", "family": "amorphous insulators on GaN and silicon carbide", "design": {"channel": "4H-SiC", "host": "Y", "guest": "Er", "share": 0.4, "nitrogen": 0}, "what": "one cell of amorphous Y₀.₆Er₀.₄O₁.₅", "formula": "Er16Y24O60", "method": "Quenched from the melt with the learned potential PET-MAD, which also gave the vibrations, and relaxed with its cell in r²SCAN (our DFT code). The gap with vibrations is from one snapshot, so its difference from the gap at rest is noisy. A gap is at Γ. It passes over one filled level for every 20 anions, and up to as many empty ones that are spread over fewer than ten atoms. The optical permittivity is from r²SCAN in VASP.", "check_against_measurements": {"summary": "Barriers for holes were compared with 18 photoemission values from three groups, mostly of simple oxides on GaN. A change of insulator within one group's values was 0.63 eV off, against 1.03 eV for predicting no change, but among the metal oxides alone it was hardly better than predicting no change. Barriers for electrons failed the same check (1.6 eV off, no better than no change), and oxynitrides, the interface's own dipole and the other properties are unchecked.", "properties": {"barrier for holes": {"bar": "missed, with an error in a change of 0.63 eV, where 0.5 was allowed and predicting no change gives 1.03", "least_change_taken_as_resolved": "0.65 eV"}}, "failed": {"barrier for electrons": "an error in a change of 1.63 eV, against a bar of 0.50 and 1.60 for predicting no change"}}, "known_limit": "Against 12 measured cases on GaN and SiC, ten of this method's conduction edges were within about 0.8 eV, as often high as low. MgO's was about 3 eV too low, and that of an oxide of Al and Ti 1.5 eV too high. So a change in the barrier for electrons between insulators was no better than predicting none. Where our DFT code holds a lanthanide's 4f shell in the core, it uses pslibrary's PAW files with an added f projector. That projector was set by agreement with VASP, so a repeat in VASP isn't wholly independent.", "caveats": ["The learned potential treated Er as Y. DFT has Er with its 4f shell in the core, so the edges leave out any 4f levels.", "By our own rule, a cell is partly crystallised if its cations' strongest Bragg peak is over half a perfect crystal's. Glassy ones have 0.15 to 0.4 of it, and some lie between.", "The hybrid's gaps of these glasses can miss those of real films by about 2 eV either way. Silica's is 9.9 eV against a measured 8.9 (Afanas'ev and Stesmans, 2000), and MgO's barriers on GaN are 2.3 eV for holes and 0.1 for electrons, against a measured 1.2 and 2.8 (Supardan and colleagues, 2019)."], "quench_ps": 13.8, "partly_crystallised": false, "density_g_cm3": 6.592, "optical_permittivity_zz": 3.853, "gap_ev": {"r2scan": 4.298, "hse06": 5.279, "dielectric_dependent_pbe0": 6.099, "dielectric_dependent_pbe0_with_vibrations": 5.571}, "cations": {"Er": {"anions_around": 6.25, "median_bond_angstrom": 2.264}, "Y": {"anions_around": 6.25, "median_bond_angstrom": 2.284}}, "largest_force_left_ev_angstrom": 0.054, "structure_from_learned_potential": {"lattice_angstrom": [[11.464, 0.0, 0.0], [0.0, 11.464, 0.0], [0.0, 0.0, 11.464]], "sites_fractional": [["Er", 0.9382, 0.4246, 0.2632], ["O", 0.143, 0.1002, 0.7534], ["O", 0.0833, 0.1516, 0.4926], ["Y", 0.2067, 0.6289, 0.486], ["Er", 0.7528, 0.2058, 0.0576], ["Y", 0.2687, 0.1698, 0.4832], ["Y", 0.1144, 0.6622, 0.0675], ["Y", 0.4762, 0.1608, 0.2734], ["O", 0.4599, 0.758, 0.8635], ["O", 0.5759, 0.0307, 0.4008], ["O", 0.2547, 0.7866, 0.1403], ["Y", 0.8429, 0.8303, 0.8956], ["O", 0.0927, 0.395, 0.7369], ["Y", 0.0019, 0.0357, 0.6274], ["O", 0.9614, 0.9139, 0.7711], ["Y", 0.3125, 0.416, 0.0061], ["Y", 0.4139, 0.9074, 0.4531], ["O", 0.0133, 0.8273, 0.0105], ["Er", 0.3879, 0.888, 0.0025], ["Y", 0.0306, 0.5755, 0.7516], ["O", 0.4399, 0.3095, 0.6221], ["O", 0.0084, 0.749, 0.2996], ["Y", 0.1106, 0.9479, 0.8889], ["O", 0.6222, 0.2328, 0.8996], ["Y", 0.7419, 0.3943, 0.5049], ["Er", 0.22, 0.4015, 0.296], ["O", 0.7308, 0.8016, 0.3328], ["O", 0.1677, 0.6175, 0.8871], ["Y", 0.5642, 0.1643, 0.5567], ["Er", 0.6095, 0.8832, 0.2013], ["Er", 0.3276, 0.0755, 0.7799], ["O", 0.8183, 0.1014, 0.2056], ["Y", 0.7636, 0.1561, 0.7835], ["O", 0.8845, 0.501, 0.6107], ["Er", 0.1613, 0.8759, 0.2861], ["Er", 0.1675, 0.1673, 0.1067], ["O", 0.8905, 0.004, 0.4742], ["Er", 0.0345, 0.245, 0.8575], ["O", 0.2696, 0.8753, 0.8121], ["O", 0.0668, 0.5022, 0.4004], ["Er", 0.9297, 0.6529, 0.4682], ["O", 0.7773, 0.8408, 0.0921], ["O", 0.6877, 0.7634, 0.8148], ["O", 0.9567, 0.5621, 0.1143], ["O", 0.8842, 0.6296, 0.8522], ["Y", 0.9504, 0.136, 0.3444], ["Y", 0.7401, 0.6123, 0.7059], ["O", 0.3138, 0.0403, 0.3446], ["O", 0.6735, 0.0281, 0.657], ["O", 0.8039, 0.5495, 0.3522], ["O", 0.0307, 0.0962, 0.9884], ["O", 0.324, 0.5423, 0.369], ["Y", 0.5625, 0.6288, 0.9623], ["O", 0.8589, 0.3008, 0.912], ["O", 0.2341, 0.5272, 0.1453], ["Y", 0.6197, 0.6779, 0.4378], ["Er", 0.4522, 0.4334, 0.4687], ["O", 0.2504, 0.806, 0.4385], ["O", 0.3155, 0.5676, 0.627], ["O", 0.8885, 0.3076, 0.4177], ["O", 0.4738, 0.5104, 0.09], ["O", 0.7998, 0.3704, 0.1417], ["O", 0.7085, 0.5867, 0.0898], ["O", 0.6802, 0.2836, 0.6564], ["O", 0.2734, 0.0473, 0.985], ["O", 0.4017, 0.5027, 0.8449], ["Y", 0.5633, 0.8846, 0.748], ["O", 0.546, 0.8185, 0.5686], ["Er", 0.8364, 0.6963, 0.2005], ["Er", 0.4678, 0.1645, 0.9983], ["O", 0.4902, 0.7839, 0.3285], ["Er", 0.552, 0.3666, 0.7841], ["O", 0.6135, 0.5276, 0.5741], ["Er", 0.7283, 0.9204, 0.4935], ["O", 0.5453, 0.5412, 0.33], ["O", 0.4839, 0.0091, 0.8709], ["O", 0.3636, 0.2883, 0.3654], ["Y", 0.3992, 0.6457, 0.2176], ["O", 0.3409, 0.2596, 0.1248], ["O", 0.3931, 0.0594, 0.5958], ["Y", 0.0254, 0.3384, 0.5573], ["O", 0.7808, 0.7361, 0.5578], ["O", 0.6687, 0.503, 0.853], ["O", 0.5081, 0.7636, 0.0943], ["O", 0.3737, 0.2626, 0.8505], ["Y", 0.2858, 0.3928, 0.7087], ["O", 0.2139, 0.3525, 0.532], ["O", 0.1478, 0.3202, 0.9868], ["Er", 0.8297, 0.4838, 0.9787], ["O", 0.0653, 0.6794, 0.6034], ["O", 0.7959, 0.0368, 0.9406], ["Y", 0.6232, 0.4384, 0.1945], ["O", 0.5966, 0.2999, 0.4142], ["O", 0.5834, 0.2521, 0.1409], ["O", 0.0626, 0.0262, 0.2252], ["Y", 0.3136, 0.6815, 0.7825], ["O", 0.9278, 0.1967, 0.6871], ["O", 0.4915, 0.0182, 0.1292], ["Y", 0.9167, 0.9834, 0.1001], ["O", 0.0741, 0.2821, 0.2491]]}, "structure_after_r2scan": {"lattice_angstrom": [[11.721, -0.06, 0.301], [-0.06, 11.073, 0.118], [0.301, 0.118, 11.208]], "sites_fractional": [["Er", 0.9371, 0.4195, 0.252], ["O", 0.184, 0.1702, 0.7125], ["O", 0.0886, 0.159, 0.4818], ["Y", 0.1851, 0.615, 0.4925], ["Er", 0.7526, 0.2008, 0.0598], ["Y", 0.2669, 0.1802, 0.5126], ["Y", 0.1151, 0.6654, 0.0967], ["Y", 0.4622, 0.1568, 0.2734], ["O", 0.4543, 0.7674, 0.8857], ["O", 0.5847, 0.0184, 0.3984], ["O", 0.2633, 0.7926, 0.156], ["Y", 0.8396, 0.834, 0.896], ["O", 0.0626, 0.4154, 0.7432], ["Y", 0.0227, 0.0267, 0.6233], ["O", 0.9867, 0.8995, 0.7747], ["Y", 0.3315, 0.4145, 0.0099], ["Y", 0.3954, 0.8983, 0.4762], ["O", 0.9947, 0.8126, 0.0251], ["Er", 0.3993, 0.8885, 0.0269], ["Y", 0.0554, 0.6131, 0.7622], ["O", 0.4228, 0.3089, 0.6227], ["O", 0.0154, 0.7445, 0.2835], ["Y", 0.1269, 0.9025, 0.8956], ["O", 0.6327, 0.2385, 0.8958], ["Y", 0.7355, 0.3965, 0.488], ["Er", 0.211, 0.3964, 0.3066], ["O", 0.7346, 0.7945, 0.3342], ["O", 0.1727, 0.6939, 0.8987], ["Y", 0.5658, 0.1545, 0.5494], ["Er", 0.6129, 0.8861, 0.2163], ["Er", 0.3315, 0.0785, 0.7856], ["O", 0.8278, 0.1008, 0.2099], ["Y", 0.7647, 0.1598, 0.7767], ["O", 0.8647, 0.4972, 0.5856], ["Er", 0.1691, 0.8848, 0.2963], ["Er", 0.1735, 0.1639, 0.0854], ["O", 0.9182, 0.9858, 0.4734], ["Er", 0.0321, 0.244, 0.8495], ["O", 0.2646, 0.8943, 0.7549], ["O", 0.0564, 0.498, 0.3903], ["Er", 0.9145, 0.6558, 0.4542], ["O", 0.7709, 0.8493, 0.0941], ["O", 0.685, 0.7616, 0.8245], ["O", 0.9574, 0.5544, 0.1026], ["O", 0.8843, 0.6303, 0.8443], ["Y", 0.9671, 0.1368, 0.3388], ["Y", 0.7497, 0.6058, 0.7076], ["O", 0.3082, 0.0344, 0.3621], ["O", 0.6806, 0.0177, 0.6451], ["O", 0.8036, 0.5423, 0.3384], ["O", 0.0457, 0.0849, 0.9681], ["O", 0.3207, 0.5402, 0.3796], ["Y", 0.5722, 0.6362, 0.9655], ["O", 0.863, 0.2948, 0.9134], ["O", 0.2375, 0.5215, 0.1506], ["Y", 0.6035, 0.6824, 0.459], ["Er", 0.4469, 0.4248, 0.4643], ["O", 0.2377, 0.7993, 0.4488], ["O", 0.2362, 0.5763, 0.6697], ["O", 0.8864, 0.3002, 0.4145], ["O", 0.4801, 0.5072, 0.0962], ["O", 0.7988, 0.3656, 0.1406], ["O", 0.7157, 0.5889, 0.0855], ["O", 0.6747, 0.278, 0.6457], ["O", 0.269, 0.0231, 0.9774], ["O", 0.3984, 0.507, 0.835], ["Y", 0.5645, 0.8829, 0.7507], ["O", 0.4847, 0.7768, 0.6111], ["Er", 0.8369, 0.6967, 0.1864], ["Er", 0.4862, 0.1658, 0.9937], ["O", 0.4879, 0.7872, 0.3465], ["Er", 0.5463, 0.3737, 0.7699], ["O", 0.6033, 0.5183, 0.5874], ["Er", 0.7493, 0.9279, 0.4789], ["O", 0.5469, 0.5461, 0.3375], ["O", 0.4867, 0.0118, 0.8724], ["O", 0.355, 0.2891, 0.3678], ["Y", 0.4039, 0.6451, 0.2299], ["O", 0.3433, 0.2426, 0.1215], ["O", 0.4064, 0.0581, 0.601], ["Y", 0.0129, 0.3489, 0.56], ["O", 0.762, 0.7459, 0.5595], ["O", 0.669, 0.4967, 0.855], ["O", 0.5195, 0.7642, 0.1103], ["O", 0.3961, 0.2644, 0.8606], ["Y", 0.2607, 0.3813, 0.7309], ["O", 0.2028, 0.3733, 0.5323], ["O", 0.1745, 0.3187, 0.9466], ["Er", 0.831, 0.4809, 0.9713], ["O", 0.0317, 0.6841, 0.5871], ["O", 0.8036, 0.0376, 0.9338], ["Y", 0.6274, 0.4363, 0.1998], ["O", 0.5858, 0.2994, 0.4016], ["O", 0.5855, 0.2481, 0.1408], ["O", 0.0748, 0.027, 0.2109], ["Y", 0.3342, 0.7029, 0.7659], ["O", 0.9378, 0.1846, 0.6879], ["O", 0.494, 0.0149, 0.1335], ["Y", 0.9256, 0.985, 0.0956], ["O", 0.0766, 0.2849, 0.2268]]}, "run_times": ["r²SCAN and HSE06 on the channel's crystal in our DFT code (8 atoms): 8 s on 16 vCPUs (Intel Xeon).", "melt, quench and vibrations of the glass with PET-MAD, 6 runs (100 atoms): 2,174 to 2,250 s each on 4 vCPUs (AMD EPYC).", "r²SCAN relaxation of the glass in our DFT code, 6 runs (100 atoms): 109 to 441 s each on 16 vCPUs (AMD EPYC, Intel Xeon).", "levels of the glass in our DFT code, once with HSE06 and twice with dielectric-dependent PBE0, 6 runs (100 atoms): 219 to 550 s each on 16 vCPUs (AMD EPYC, Intel Xeon).", "melt and quench of the insulator on the channel with PET-MAD, 10 runs (275 atoms): 1,097 to 1,901 s each on 16 vCPUs (AMD EPYC).", "r²SCAN relaxation of the stack in our DFT code, 10 runs (371 atoms): 207 to 503 s each on 16 vCPUs (AMD EPYC, Intel Xeon)."]}